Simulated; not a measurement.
{"conductor": "Mo (bcc)", "grain_boundary": "asymmetric 52.2° boundary (3 -4 0)/(2 -11 10) (Σ75)", "guest": "Cl", "series": ["Cl at the asymmetric 52.2° boundary (3 -4 0)/(2 -11 10) (Σ75) of Mo (bcc)", "5.37 guests per nm² at the asymmetric 52.2° boundary (3 -4 0)/(2 -11 10) (Σ75) of Mo (bcc)"], "method_of_the_energies": "Plane-wave PAW DFT in our DFT code, at 0 K, without vibrations or spin–orbit coupling. The periodic cell has 308 atoms, and two boundaries about 17 Å apart, which an inversion makes alike. r²SCAN relaxed its atoms (to 0.015 eV/Å, on a coarser mesh, and without the program's test for saddles) and its third vector. The energies are single points on a mesh of 14 k-points in the whole zone, in a single layer along the normal, with a Gaussian smearing of 0.15 eV extrapolated to none, and with the search for lower electronic states on. Those in PBEsol and RPBE are on r²SCAN's structures, scaled evenly to each method's own bulk volume. The plane waves fade out smoothly around 540 eV in r²SCAN, 510 eV in PBEsol and 510 eV in RPBE. The segregation energy is the mean cost of moving a guest to the boundary from the perfect crystal, so a negative one favours the boundary. In the perfect crystal the guest has the lowest of 3 forms that r²SCAN relaxed, in holes that a learned potential proposed or in an atom's place. That cell is fixed, and has 144 sites and 64 k-points. Any of the host's atoms that are gained or lost count at the bulk's energy. The clean boundary has the same cutoffs and k-points.", "method_of_the_resistance": "Landauer transmission at zero bias between two semi-infinite perfect crystals, from plane-wave PAW DFT in our DFT code, in r²SCAN, PBEsol and LAK (the meta-GGA of Lebeda, Aschebrock and Kümmel), all on one structure. The junction's potential comes from a slab of 443 atoms, with about 15 Å or more of each crystal, k-points that span 38 Å or more, a Gaussian smearing of 0.1 eV and no search for lower electronic states. Each crystal's potential comes from a bulk run of its own. The plane waves fade out smoothly around 540 eV in r²SCAN, 510 eV in PBEsol and 570 eV in LAK. The conductance per area, G, is averaged over the electrons' energies at 300 K, with the atoms at rest, and is summed over 32 inequivalent k-points in r²SCAN, on a fixed mesh of 10×6. With G₁ and G₂ the perfect crystals' ballistic conductances, the specific resistance is 1/G − (1/G₁ + 1/G₂)/2, a formula that takes the arriving electrons' directions to be randomised. 1 fΩ m² is 10⁻¹⁵ Ω m². The junction is one boundary of the periodic cell, cut midway to the next on each side, and not relaxed again. The program's second, refined self-consistent run was left out.", "structure_found_by": "The clean boundary is the lowest that r²SCAN relaxed after a search on learned potentials. Each of its repeats was given 8 guests. 2 independent searches, and one more from their best, made 3,896 trials on the learned NEP89 and PET-MAD-XS, many with annealing, that varied the guests' places and the host's atoms. The learned PET-MAD ranked the best, and another learned potential annealed the lowest again. r²SCAN relaxed 11 candidates, and this is the lowest that ended soundly, as the relaxation's mesh ranked them. No larger repeat was tried, and the search kept the boundary to a layer about 10 Å thick. The host could rebuild, so the added resistance includes any change of the host's own form, and the segregation energy any gain that the clean boundary's search had missed.", "tests": "For three lone O and C atoms at such boundaries in Ru and Cu, finer meshes at the boundary changed the segregation energy by at most 0.025 eV (2.5%). A finer sum over k-points, with 15 Å of each crystal in place of 11, changed the added resistance by at most 3% of itself. Thicker grains weren't tested with a guest. Without one, grains about 1.7 times as thick changed the resistance by 7% in MoSi2, by 4% in Cu and by under 2% in seven other conductors. On 15 ordered grain boundaries in 11 conductors, 25 Å of each crystal in the slab changed the resistance by at most 0.5%. As a second code, SIESTA with TBtrans repeated 21 of our smaller general boundaries and faults in PBEsol, on the same structures and by the same formula. Of those, 9 had guests, and all were drawn at random. Our DFT code's whole resistance differed from SIESTA's by a median 0.9%, and by at most 19%.", "lab_check": "We found no usable measurement of what a known amount of an impurity adds to a boundary's resistance. On elemental metals' clean boundaries this method missed its lab check, as in earlier studies, since real polycrystals resisted up to several times as much. These energies haven't been compared with measurements.", "geometry": {"chosen": "At random, from the boundaries with unlike planes on the two sides that fit a small periodic cell, are turned by over 15° and lie over 10° from a symmetric one, leaving out those near Σ3 to Σ11. It stands for a general boundary, but isn't a draw from a real film's.", "lower grain": {"plane": "(3 -4 0)", "along_x": "[0 0 -1]"}, "upper grain": {"plane": "(2 -11 10)", "along_x": "[-1 -2 -2]"}, "disorientation_deg": 52.2, "that_smallest_equivalent_rotation's_axis_from_the_boundary's_normal_deg": 90, "sigma": 75, "largest_strain_of_either_grain_in_the_plane_percent": 0.0, "r²SCAN_lattice_constants_A": [3.151, 3.151, 3.151]}, "doubts": ["Some of these results are doubtful; see the notes after them."], "guests_per_nm2": 5.37, "segregation_energy_eV": {"r²SCAN": -3.82, "PBEsol": -3.17, "RPBE": -3.51}, "resistance": {"r²SCAN": {"specific_resistance_fOhm_m2": 1.46, "conductance_per_fOhm_m2": 0.4322, "perfect_crystal's_ballistic_conductance_per_fOhm_m2": {"lower grain": 1.19, "upper grain": 1.17}, "percent_of_channels_reflected": {"lower grain": 63.6, "upper grain": 63.0}, "percent_that_must_reflect_for_want_of_a_channel_at_the_same_wavevector_of_this_cell": {"lower grain": 6.0, "upper grain": 4.0}, "change_in_the_resistance_on_every_other_k_point_percent": 0.7}, "PBEsol": {"specific_resistance_fOhm_m2": 1.38, "conductance_per_fOhm_m2": 0.4533, "perfect_crystal's_ballistic_conductance_per_fOhm_m2": {"lower grain": 1.22, "upper grain": 1.21}, "percent_of_channels_reflected": {"lower grain": 63.0, "upper grain": 62.4}, "percent_that_must_reflect_for_want_of_a_channel_at_the_same_wavevector_of_this_cell": {"lower grain": 5.0, "upper grain": 4.0}, "change_in_the_resistance_on_every_other_k_point_percent": 0.8}, "LAK": {"specific_resistance_fOhm_m2": 1.57, "conductance_per_fOhm_m2": 0.4084, "perfect_crystal's_ballistic_conductance_per_fOhm_m2": {"lower grain": 1.15, "upper grain": 1.13}, "percent_of_channels_reflected": {"lower grain": 64.3, "upper grain": 63.8}, "percent_that_must_reflect_for_want_of_a_channel_at_the_same_wavevector_of_this_cell": {"lower grain": 6.0, "upper grain": 4.0}, "change_in_the_resistance_on_every_other_k_point_percent": 0.4}}, "its_range_across_methods_as_percent_of_their_mean": 12.6, "resistivity_that_one_such_boundary_across_a_line_every_10_nm_would_add_uOhm_cm": {"r²SCAN": 14.6, "PBEsol": 13.8, "LAK": 15.7}, "the_clean_boundary": {"r²SCAN_energy_J_m2": 2.03, "specific_resistance_fOhm_m2": {"r²SCAN": 0.945, "PBEsol": 0.906, "LAK": 0.999}}, "added_resistance": {"fOhm_m2": {"r²SCAN": 0.52, "PBEsol": 0.477, "LAK": 0.57}, "as_percent_of_the_clean": {"r²SCAN": 55.1, "PBEsol": 52.7, "LAK": 57.1}, "agreement": "Every method has the resistance rise.", "fOhm_m2_on_every_other_k_point": {"r²SCAN": 0.533, "PBEsol": 0.489, "LAK": 0.579}}, "the_boundary": {"about": "In r²SCAN, against the perfect crystal with as many atoms. An atom is disturbed if its dozen or so nearest neighbours lie, as a root mean square, over 0.27 Å from their places on either side. Those counts, the distances and the holes are of the host's atoms alone. A guest's neighbours reach to 1.25 times its shortest bond to another element, allowing for the atoms' sizes.", "guests": [{"height_over_the_boundary's_plane_A": 1.1, "neighbours_A": [["Mo", 2.46], ["Mo", 2.48], ["Mo", 2.53]], "Voronoi_volume_A3": 21.6, "Bader_charge_e": -0.64}, {"height_over_the_boundary's_plane_A": -0.1, "neighbours_A": [["Mo", 2.58], ["Mo", 2.65], ["Mo", 2.67], ["Mo", 2.71]], "Voronoi_volume_A3": 22.0, "Bader_charge_e": -0.68}, {"height_over_the_boundary's_plane_A": 0.7, "neighbours_A": [["Mo", 2.45], ["Mo", 2.51], ["Mo", 2.55], ["Cl", 2.89], ["Mo", 2.98]], "Voronoi_volume_A3": 20.8, "Bader_charge_e": -0.68}, {"height_over_the_boundary's_plane_A": -0.4, "neighbours_A": [["Mo", 2.52], ["Mo", 2.55], ["Mo", 2.57], ["Mo", 2.69]], "Voronoi_volume_A3": 22.2, "Bader_charge_e": -0.66}, {"height_over_the_boundary's_plane_A": -0.3, "neighbours_A": [["Mo", 2.49], ["Mo", 2.55], ["Mo", 2.55]], "Voronoi_volume_A3": 23.1, "Bader_charge_e": -0.65}, {"height_over_the_boundary's_plane_A": 0.3, "neighbours_A": [["Mo", 2.42], ["Mo", 2.45]], "Voronoi_volume_A3": 24.6, "Bader_charge_e": -0.64}, {"height_over_the_boundary's_plane_A": -1.7, "neighbours_A": [["Mo", 2.39], ["Mo", 2.48], ["Mo", 2.5]], "Voronoi_volume_A3": 20.3, "Bader_charge_e": -0.63}, {"height_over_the_boundary's_plane_A": -1.7, "neighbours_A": [["Mo", 2.38], ["Mo", 2.47], ["Mo", 2.49]], "Voronoi_volume_A3": 20.6, "Bader_charge_e": -0.64}], "the_guest_in_the_bulk": {"sort": "in an atom's place", "neighbours_A": [["Mo", 2.48], ["Mo", 2.48], ["Mo", 2.49], ["Mo", 2.49], ["Mo", 2.75], ["Mo", 3.05], ["Mo", 3.06], ["Mo", 3.06], ["Mo", 3.06]], "Voronoi_volume_A3": 15.7, "Bader_charge_e": -0.8}, "host's_atoms_gained_by_each_repeat": -1, "with_the_guests": {"repeat's_area_A2": 148.9, "excess_volume_A3_per_A2": 1.48, "disturbed_atoms_per_nm2": 34.2, "thickness_of_their_layer_A": 7.7, "change_in_pairs_within_3.8_A_per_nm2": {"Mo–Mo": -32.9}, "shortest_distances_A": {"Mo–Mo": {"here": 2.46, "in_the_bulk": 2.73}}, "roomiest_hole's_distance_to_its_atoms_A": {"here": 3.82, "in_the_bulk": 1.76}}, "clean": {"repeat's_area_A2": 148.9, "excess_volume_A3_per_A2": 0.23, "disturbed_atoms_per_nm2": 31.6, "thickness_of_their_layer_A": 5.2, "change_in_pairs_within_3.8_A_per_nm2": {"Mo–Mo": -7.4}, "shortest_distances_A": {"Mo–Mo": {"here": 2.39, "in_the_bulk": 2.73}}, "roomiest_hole's_distance_to_its_atoms_A": {"here": 2.23, "in_the_bulk": 1.76}}}, "structure": {"repeat_in_the_plane_A": [[9.4523, 0.0, 0.0], [-3.1508, 15.7539, 0.0]], "lower_crystal": {"fills_the_heights_below_A": -0.158, "vectors_A": [[-3.1508, 0.0, 0.0], [0.0, -15.7539, 0.0], [1.5754, -2.2055, 0.3151]], "atoms_A": [["Mo", 4.726, 7.877, 0.0]]}, "atoms_between_A": [["Mo", 4.728, 7.875, -0.004], ["Mo", -1.575, 7.877, 0.0], ["Mo", 1.574, 7.879, 0.004], ["Mo", 0.001, 5.68, 0.277], ["Mo", 6.305, 5.682, 0.278], ["Mo", 3.155, 5.678, 0.284], ["Mo", 1.578, 3.483, 0.58], ["Mo", 7.878, 3.476, 0.581], ["Mo", 4.728, 3.482, 0.581], ["Mo", 6.301, 1.246, 0.92], ["Mo", 0.0, 1.248, 0.921], ["Mo", 3.151, 1.246, 0.924], ["Mo", 4.723, 14.786, 1.271], ["Mo", 1.575, 14.782, 1.283], ["Mo", -1.581, 14.781, 1.288], ["Mo", 3.148, 12.596, 1.629], ["Mo", -0.007, 12.595, 1.631], ["Mo", 6.297, 12.596, 1.632], ["Mo", 4.722, 10.399, 1.93], ["Mo", -1.58, 10.407, 1.942], ["Mo", 1.569, 10.408, 1.944], ["Mo", 3.147, 8.213, 2.218], ["Mo", 6.299, 8.211, 2.219], ["Mo", -0.005, 8.214, 2.22], ["Mo", 4.727, 6.01, 2.482], ["Mo", 7.877, 6.007, 2.486], ["Mo", 1.576, 6.01, 2.488], ["Mo", 6.301, 3.78, 2.755], ["Mo", 0.002, 3.781, 2.765], ["Mo", 3.154, 3.777, 2.769], ["Mo", 4.72, 1.577, 3.071], ["Mo", 1.578, 1.581, 3.079], ["Mo", 7.878, 1.561, 3.084], ["Mo", 3.153, 15.09, 3.494], ["Mo", 6.29, 15.098, 3.499], ["Mo", -0.007, 15.087, 3.51], ["Mo", 4.717, 12.869, 3.849], ["Mo", 1.576, 12.881, 3.892], ["Mo", -1.597, 12.878, 3.9], ["Mo", 3.143, 10.712, 4.181], ["Mo", 6.289, 10.707, 4.19], ["Mo", -0.01, 10.712, 4.199], ["Mo", 1.574, 8.546, 4.441], ["Mo", -1.583, 8.539, 4.443], ["Mo", 4.724, 8.548, 4.443], ["Mo", 6.302, 6.318, 4.671], ["Mo", 3.154, 6.328, 4.674], ["Mo", 0.006, 6.33, 4.68], ["Mo", 7.891, 4.074, 4.923], ["Mo", 4.731, 4.084, 4.924], ["Mo", 1.587, 4.091, 4.933], ["Mo", 6.308, 1.851, 5.24], ["Mo", 0.0, 1.852, 5.281], ["Mo", 3.146, 1.867, 5.309], ["Mo", 1.554, 15.535, 5.555], ["Mo", -1.577, 15.55, 5.569], ["Mo", 4.706, 15.414, 5.597], ["Mo", 6.282, 13.178, 6.03], ["Mo", 3.12, 13.174, 6.048], ["Mo", -0.033, 13.098, 6.149], ["Mo", 4.703, 11.054, 6.475], ["Mo", 1.547, 10.972, 6.512], ["Mo", -1.589, 10.954, 6.531], ["Mo", 3.16, 8.801, 6.662], ["Mo", 6.297, 8.798, 6.681], ["Mo", -0.008, 8.812, 6.694], ["Mo", 7.879, 6.605, 6.848], ["Mo", 1.594, 6.639, 6.85], ["Mo", 4.737, 6.635, 6.854], ["Mo", 6.326, 4.335, 7.017], ["Mo", 0.038, 4.359, 7.02], ["Mo", 3.18, 4.362, 7.036], ["Mo", 4.95, 2.199, 7.436], ["Mo", 7.9, 2.018, 7.5], ["Mo", 1.331, 2.259, 7.514], ["Cl", 1.547, 14.322, 7.606], ["Cl", -1.643, 14.327, 7.616], ["Mo", 3.076, 11.083, 8.748], ["Mo", 6.325, 11.161, 8.814], ["Cl", 6.322, 0.662, 8.973], ["Mo", 1.606, 9.039, 8.978], ["Mo", -1.58, 8.884, 8.985], ["Mo", 6.307, 6.669, 9.009], ["Mo", 0.029, 6.734, 9.009], ["Mo", 4.782, 9.123, 9.01], ["Mo", 7.945, 4.426, 9.026], ["Mo", 4.763, 4.482, 9.035], ["Mo", 3.23, 6.864, 9.069], ["Cl", -0.055, 0.79, 9.072], ["Mo", -0.17, 10.903, 9.086], ["Mo", 1.697, 4.654, 9.112], ["Cl", 3.189, 1.256, 9.209], ["Cl", 5.603, 13.336, 9.6], ["Cl", 2.427, 13.145, 10.098], ["Cl", -0.656, 14.102, 10.478], ["Mo", 7.736, 1.855, 10.689], ["Mo", 5.095, 2.32, 10.707], ["Mo", 2.453, 3.052, 10.913], ["Mo", -0.156, 3.88, 11.116], ["Mo", 6.505, 4.575, 11.16], ["Mo", 3.902, 5.313, 11.253], ["Mo", -1.351, 6.79, 11.276], ["Mo", 1.325, 6.107, 11.32], ["Mo", 5.485, 7.579, 11.337], ["Mo", 0.217, 9.026, 11.396], ["Mo", 2.858, 8.292, 11.397], ["Mo", 7.065, 9.824, 11.411], ["Mo", 1.813, 11.194, 11.549], ["Mo", 4.439, 10.506, 11.573], ["Mo", -0.846, 11.93, 11.762], ["Mo", 5.962, 12.751, 11.947], ["Mo", 3.502, 13.519, 12.273], ["Mo", 0.886, 14.275, 12.387], ["Mo", -1.83, 14.935, 12.499], ["Mo", 5.057, 15.713, 12.579], ["Mo", 5.57, 0.673, 12.692], ["Mo", 2.947, 1.398, 12.841], ["Mo", 0.326, 2.074, 12.933], ["Mo", 7.13, 2.85, 13.068], ["Mo", 4.491, 3.56, 13.169], ["Mo", 1.868, 4.303, 13.297], ["Mo", -0.782, 5.051, 13.376], ["Mo", 6.041, 5.809, 13.439], ["Mo", 3.42, 6.545, 13.51], ["Mo", 0.777, 7.284, 13.568], ["Mo", 7.608, 8.028, 13.594], ["Mo", 4.985, 8.777, 13.652], ["Mo", 2.344, 9.506, 13.736], ["Mo", -0.27, 10.238, 13.8], ["Mo", 6.57, 10.965, 13.924], ["Mo", 3.938, 11.7, 14.036], ["Mo", 1.302, 12.431, 14.149], ["Mo", -1.317, 13.161, 14.295], ["Mo", 5.558, 13.886, 14.495], ["Mo", 2.956, 14.621, 14.62], ["Mo", 0.308, 15.336, 14.729], ["Mo", 0.824, 0.328, 14.899], ["Mo", 7.662, 1.058, 14.998], ["Mo", 5.038, 1.78, 15.124], ["Mo", 2.404, 2.513, 15.236], ["Mo", -0.223, 3.253, 15.353], ["Mo", 6.596, 3.991, 15.45], ["Mo", 3.969, 4.727, 15.536], ["Mo", 1.338, 5.473, 15.612], ["Mo", 8.157, 6.215, 15.686], ["Mo", 5.533, 6.962, 15.748], ["Mo", 2.909, 7.704, 15.817], ["Mo", 0.275, 8.438, 15.882], ["Mo", 7.104, 9.177, 15.96], ["Mo", 4.483, 9.91, 16.06], ["Mo", 1.853, 10.638, 16.158], ["Mo", -0.773, 11.371, 16.28], ["Mo", 6.048, 12.106, 16.387], ["Mo", 3.424, 12.841, 16.532], ["Mo", 0.803, 13.574, 16.651], ["Mo", -1.815, 14.311, 16.812]], "upper_crystal": {"fills_the_heights_above_A": 16.864, "vectors_A": [[-9.4523, 0.0, 0.0], [3.1508, -15.7539, 0.0], [-2.6256, 0.7352, 0.105]], "atoms_A": [["Mo", 1.336, -1.443, 16.812]]}}, "notes_on_the_results": {"doubts": ["The host has changed its form, which the added resistance includes. With the guests taken out again, r²SCAN relaxes it to 3.18 eV a repeat above the clean form, where it has 0.972 fΩ m² against the clean form's 0.945.", "Fewer than two of the independent searches ended on a form that r²SCAN puts within 0.03 J/m² of this one, so a lower one may well exist.", "In PBEsol and LAK: a crystal's potential in the slab strays from its bulk's by over 0.15 eV somewhere, so the slab may be too short."]}, "run_times": ["search for the boundary's low forms, on the learned potentials NEP89, PET-MAD-XS and PET-MAD, 3 runs: 4,693 to 4,781 s each on 32 vCPUs (AMD EPYC, Intel Xeon).", "anneals by molecular dynamics, and relaxations with a learned potential, and not DFT (310 atoms): 702 s on one shared H100.", "r²SCAN relaxation of a form of the boundary, in our DFT code, 11 runs (308 to 310 atoms): 395 to 2,086 s each on 32 vCPUs (AMD EPYC, AMD EPYC 9755, Intel Xeon).", "r²SCAN single points of the grains' perfect crystals, in our DFT code, 2 runs (1 atoms): 7 to 11 s each on one H200.", "r²SCAN relaxation of the clean boundary, in our DFT code (294 atoms): 13 s on one H200.", "relaxations of the guest in the perfect crystal's holes, on the learned potential PET-MAD (145 atoms): 78 s on 32 vCPUs (Intel Xeon).", "r²SCAN relaxation of the guest in the perfect crystal, in our DFT code, 3 runs (144 to 145 atoms): 16 to 19 s each on one H200.", "r²SCAN single point of the perfect supercell, in our DFT code, 2 runs (144 atoms): 8 to 79 s each on one H200.", "r²SCAN single point of the guest in the perfect crystal, in our DFT code (144 atoms): 98 s on one H200.", "PBEsol relaxation of the bulk, in our DFT code (1 atoms): 7 s on 16 vCPUs (AMD EPYC).", "PBEsol single point of the guest in the perfect crystal, in our DFT code (144 atoms): 73 s on one H200.", "PBEsol single point of the perfect supercell, in our DFT code (144 atoms): 38 s on one H200.", "RPBE relaxation of the bulk, in our DFT code (1 atoms): 9 s on 16 vCPUs (AMD EPYC).", "RPBE single point of the guest in the perfect crystal, in our DFT code (144 atoms): 61 s on one H200.", "RPBE single point of the perfect supercell, in our DFT code (144 atoms): 38 s on one H200.", "r²SCAN single point of the bicrystal with its guests, in our DFT code (308 atoms): 208 s on one H100.", "PBEsol single point of the bicrystal with its guests, in our DFT code (308 atoms): 116 s on one H100.", "PBEsol single points of the grains' perfect crystals, in our DFT code (1 atoms): 12 s on one H200.", "RPBE single point of the bicrystal with its guests, in our DFT code (308 atoms): 131 s on one H100.", "RPBE single points of the grains' perfect crystals, in our DFT code (1 atoms): 12 s on one H200.", "r²SCAN single point of the bicrystal, in our DFT code (294 atoms): 154 s on one H200.", "PBEsol single point of the bicrystal, in our DFT code (294 atoms): 83 s on one H200.", "RPBE single point of the bicrystal, in our DFT code (294 atoms): 97 s on one H100.", "r²SCAN transmission in our DFT code, 2 runs (435 to 443 atoms): 883 to 913 s each on one H100.", "PBEsol transmission in our DFT code (443 atoms): 821 s on one H100.", "LAK transmission in our DFT code (443 atoms): 1,029 s on one H100.", "r²SCAN transmission in our DFT code (436 atoms): 521 s on one H200.", "PBEsol transmission in our DFT code (436 atoms): 451 s on one H200.", "LAK transmission in our DFT code (436 atoms): 591 s on one H200.", "r²SCAN relaxation of the boundary with its guests taken out again, in our DFT code (292 atoms): 107 s on one H100."]}